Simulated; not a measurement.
{"formula": "PuGa", "space_group": "Immm", "property": "electric field gradients and quadrupole couplings", "method": {"name": "r²SCAN", "program": "dft", "known_error": "In our tests on 74 crystals, none a known magnet or with a U, 83 quadrupole couplings lay typically 10% from the measured ones, but small ones can be far off, and in four salts with nearly degenerate d orbitals Fe's Mössbauer splittings were mostly 1.6 to 3 times too large."}, "notes": ["The gradients are for atoms at rest. Vzz is the tensor's principal value of largest size. A coupling is the size of eQVzz/h, for the isotope's tabulated quadrupole moment Q (Stone, IAEA, INDC(NDS)-0833, 2021). A site's number counts its element's sites in the structure's order.", "Spin–orbit coupling is left out, which can move the gradients at and beside Pu. In our tests it moved some heavy elements' by next to nothing, and Bi's in Bi₂Se₃ by over half.", "The gradients are those of the magnetic state, whose order, uneven filling of the orbitals or slight distortion can give a site a gradient or an asymmetry that the structure's symmetry forbids. Where it makes a site's atoms differ, the largest is given. An NQR line leaves out the hyperfine field of that order, which would split it.", "The remaining notes are on the crystal's structure and ground state.", "A partly filled 5f shell has several states in r²SCAN, and a calculation can end in one that is up to 0.1 eV per atom above the lowest, with another gap and another ranking of the magnetic orders. In our tests, r²SCAN's volumes for metals with moments on plutonium ran from 6% too small to 10% too large. An order of the 5f electrons can distort a crystal far more here than it really does: in our tests it strained a cubic one by 3.5%.", "The ground state's moments on plutonium are the spins alone, without the orbital moments that spin–orbit coupling brings. The real moments on plutonium, and their order, may be quite different, and in many such metals they vanish.", "DFT can miss strong correlation in the 5f bands of plutonium, so the real states at the Fermi level may be quite different.", "r²SCAN can give a metal moments that are too large, or that the real one lacks, and can choose the wrong order."], "caution": "Some of these results are doubtful; see the notes after them.", "values": {"sites": {"Pu1": {"Vzz_1e21_V_per_m2": null}, "Pu2": {"Vzz_1e21_V_per_m2": null}, "Ga": {"Vzz_1e21_V_per_m2": -4.82, "asymmetry": 0.44, "Vzz_axis": "along c", "isotope": "69Ga", "quadrupole_coupling_size_MHz": 19.9, "highest_NQR_line_MHz": 10.3}}}, "structure": {"cell": {"a": 6.341, "b": 6.755, "c": 8.311}, "sites": [["Pu", "4i", 0, 0, 0.1943], ["Pu", "4j", 0.5, 0, 0.2373], ["Ga", "8n", 0.2892, 0.3049, 0]], "relaxed_in": "r²SCAN", "starting_structure": "a measured one from the Crystallography Open Database"}, "ground_state": {"method": "r²SCAN", "program": "dft", "energy_above_hull_meV_per_atom": 0, "magnetic_order": "ferromagnetic", "kind_of_order_is_decided_in_this_method": false}, "notes_on_the_results": {"notes": ["In 10²¹ V/m², Vzz comes out as +21.0 (asymmetry 0.03) at Pu1 and +16.2 (asymmetry 0.55) at Pu2. That isn't given as a value, since the f shell may be partly filled, and this calculation can't be relied on for which of its orbitals are filled.", "By Löwdin's projections, Ga's p orbital along the axis of Vzz holds 0.73 electrons, and the two across it 0.63 each on average. These counts move charge from anions to cations, so they compare only between sites with like neighbours, and to about 0.03 electron. In our tests an imbalance of under 0.2 electron followed the gradient poorly.", "The remaining notes are on the crystal's structure and ground state.", "The crystal's relaxation began in space group I4/mmm with 8 atoms in the primitive cell, and didn't keep that symmetry.", "The magnetic order is undecided, since the lowest states are too close to rank with confidence."]}, "run_times": {"this_property": ["r²SCAN single point with electric field gradients, 2 runs (16 atoms, spin-polarised): 3.6 min (240 k-points) and 5.3 min (500 k-points) on 16 vCPUs (AMD EPYC).", "r²SCAN single point (16 atoms, 256 k-points, spin-polarised): 3.4 min on 16 vCPUs (AMD EPYC).", "Together these used 3.3 vCPU-hours."]}}